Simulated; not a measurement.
{"formula": "Ba3Sr2Ca2In4", "space_group": "P-3m1", "property": "Bader charges", "method": {"name": "r²SCAN, with Bader's analysis of the density", "program": "our DFT code", "known_error": "In our tests on over 100 crystals, our DFT code's and VASP's mean charges of an element differed by 0.01 e in the median, and by about 0.3 e at most, in perchlorates, where our DFT code's match a calculation with all the electrons."}, "notes": ["Sites are numbered by element in the order of the structure's list, and are given only where an element's atoms differ by 0.05 e or more.", "A Bader charge is not an oxidation state: in a salt it's usually smaller, and in an alloy it also counts how the atoms share the space.", "Our own script averages the atoms' charges, and gives any maximum of the density on a bond between two like atoms of a non-metal or metalloid to those atoms.", "Electrons between the atoms, as in an electride, count as an atom's unless the density has a maximum there."], "caution": "The crystal's structure or ground state is in some doubt; see the notes after the results.", "structure": {"cell": {"a": 5.883, "c": 14.806}, "sites": [["Ba", "1a", 0, 0, 0], ["Ba", "2c", 0, 0, 0.2705], ["Sr", "2d", "1/3", "2/3", 0.417], ["Ca", "2d", "1/3", "2/3", 0.8742], ["In", "2d", "1/3", "2/3", 0.1273], ["In", "2d", "1/3", "2/3", 0.6493]], "relaxed_in": "r²SCAN", "starting_structure": "a calculated one from the Alexandria database"}, "values": {"mean_charges_e": {"Ba": 1.01, "Sr": 1.23, "Ca": 1.25, "In": -2.0}, "charges_of_unlike_sites_e": {"Ba1": 0.95, "Ba2": 1.05, "In1": -1.97, "In2": -2.03}, "mean_basin_volumes_Å3": {"Ba": 34.3, "Sr": 27.4, "Ca": 18.7, "In": 62.2}}, "ground_state": {"method": "r²SCAN", "program": "our DFT code", "energy_above_hull_meV_per_atom": 97, "magnetic_order": "antiferromagnetic"}, "notes_on_the_results": {"notes": ["The remaining notes are on the crystal's structure and ground state.", "DFT often gives a metal weak moments that the real one lacks, so this one's may not be real."]}, "run_times": {"this_property": ["Our DFT code, r²SCAN single point with Bader charges (22 atoms, 144 k-points, spin-polarised): 82 s on 16 vCPUs (Intel Xeon)."]}}